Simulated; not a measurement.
{"formula": "ZnSnWO6", "space_group": "P-31c", "property": "large polarons", "method": {"name": "r²SCAN, by Fröhlich's model and Feynman's solution of it, from the band masses, the Born charges and the vibrations at Γ", "program": "dft", "known_error": "In our tests on six simple semiconductors and halides, the electrons' coupling lay within 20% of the value that follows from measurements in five (listed by Devreese, arXiv:cond-mat/0004497) and was half of it in CuCl (whose measured phonon we took from memory), and holes, edges of d or f bands and compounds of Pb, Bi or Po weren't tested."}, "notes": ["Spin–orbit coupling is left out. Where an edge is made of the levels of Sn or W, other than s levels, it can change that carrier's mass severalfold, and the other values change with the mass.", "Masses are in electron masses, at the polar phonons' energy from each band edge, and α is the Fröhlich coupling. The model leaves out short-range forces, which can trap a carrier whatever its α.", "Here k is in the reciprocal vectors of the cell that is given.", "The remaining notes are on the crystal's structure and ground state.", "The gap in r²SCAN is typically 20 to 30% too narrow, by our tests."], "structure": {"cell": {"a": 5.073, "c": 9.018}, "sites": [["Zn", "2c", "1/3", "2/3", 0.25], ["Sn", "2b", 0, 0, 0], ["W", "2d", "2/3", "1/3", 0.25], ["O", "12i", 0.0272, 0.3499, 0.6298]], "relaxed_in": "r²SCAN", "starting_structure": "a calculated one from the Alexandria database"}, "values": {"electron_frohlich_coupling": 2.68, "electron_polaron_binding_meV": 197, "electron_polaron_mass_m_e": 2.4, "hole_frohlich_coupling": null, "hole_polaron_binding_meV": null, "hole_polaron_mass_m_e": null, "mean_longitudinal_polar_phonon_meV": 70}, "ground_state": {"method": "r²SCAN", "program": "dft", "energy_above_hull_meV_per_atom": 110, "magnetic_order": "none"}, "notes_on_the_results": {"notes": ["ε∞ is 5.18 and ε₀ is 29.4, and 1/ε∞ − 1/ε₀, as a mean over directions, is 0.159. The longitudinal polar modes that screen most lie between 34 and 98 meV.", "Electrons, at a point near k = (0.35, 0.31, 0.17): the conductivity mass is 1.3, and α uses ⟨√m⟩² = 1.4. Summed over the polar modes, α is 2.68, and with a mean phonon of 71 meV the length √(ħ/2mω) is 6.2 Å. The polaron is bound by 197 meV, and its mass is 2.4.", "Holes, at Γ: the conductivity mass is 2.7, and α uses ⟨√m⟩² = 4.4, over 2 bands. Summed over the polar modes, α is 4.76, and with a mean phonon of 71 meV the length √(ħ/2mω) is 3.5 Å. The polaron is bound by 360 meV, and its mass is 9.3. The bands' mixing, which is left out, would make the polaron heavier. By direction and band, the masses run from about 1.8 to 36 or more, so one mass stands for them only roughly. So heavy a carrier, with so short a length, may really be a small polaron, which this model doesn't describe. None of these numbers for the holes counts as a value, since in r²SCAN another valley at a point near k = (0.11, 0.11, 0.1), or a flat stretch of the band, lies within 0.05 eV of their edge, and the model leaves that out."]}, "run_times": {"this_property": ["r²SCAN DFPT Γ-point phonons, permittivity and Born charges with their ground state (18 atoms, 75 k-points, further k-points of its own for the field's response): 19 s on 16 vCPUs (AMD EPYC).", "r²SCAN single point with band energies (18 atoms, 48 k-points, bands at 197 k-points): 25 s on 16 vCPUs (Intel Xeon).", "r²SCAN single point with band energies, 3 runs (18 atoms, 48 k-points): from 12 s (bands at 30 k-points) to 29 s (bands at 56 k-points) on 4 vCPUs (Intel Xeon), summing to 56 s.", "Together these used 15 vCPU-minutes."]}}